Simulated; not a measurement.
{"formula": "Cs2Ce2CdS6", "space_group": "C2/m", "property": "refractive index and optical absorption", "method": {"name": "r²SCAN+rVV10 by independent particles, moved to HSE06's gap, without excitons, local fields, phonons or spin–orbit coupling", "program": "dft", "known_error": "In our tests on 54 crystals with direct gaps over 1.2 eV, it missed the refractive index measured below the gap by 3% on average, while Abbe numbers were about a quarter too high, and absorption near the edge was often only half the measured."}, "notes": ["r²SCAN+rVV10 misplaces the f levels of Ce, so the transitions from or to them are unreliable.", "The onsets share the error of HSE06's gap. In our three tests on gaps that end in an empty f level, HSE06 without spin–orbit coupling lay 0 to 1.1 eV above the measured optical gap.", "Coordinates of k are in the reciprocal axes of the conventional cell.", "The remaining notes are on the crystal's structure and ground state.", "r²SCAN leaves the 4f electron of trivalent Ce at the Fermi level, which can make an insulator a metal. A partly filled 4f shell has several states in r²SCAN, and a calculation can end in one that is up to 0.1 eV per atom above the lowest.", "The gap in r²SCAN+rVV10 is typically 20 to 30% too narrow, by our tests."], "caution": "Some of these results are doubtful; see the notes after them.", "structure": {"cell": {"a": 6.942, "b": 12.097, "c": 8.468, "beta": 105.16}, "sites": [["Cs", "4g", 0, 0.1621, 0], ["Ce", "4h", 0, 0.3339, 0.5], ["Cd", "2c", 0, 0, 0.5], ["S", "4i", 0.2774, 0, 0.3219], ["S", "8j", 0.2279, 0.1713, 0.6805]], "relaxed_in": "r²SCAN+rVV10", "starting_structure": "a calculated one from the Alexandria database"}, "values": {"refractive_index_at_long_wavelengths": 2.29, "electronic_permittivity": 5.27, "refractive_index_at_589_nm": 2.59, "refractive_index_at_589_nm_by_polarisation": {"perpendicular to the ab plane": 2.29, "along b": 2.71, "along a": 2.73}, "birefringence_at_long_wavelengths": 0.235, "birefringence_at_589_nm": 0.44, "abbe_number": null, "onset_of_direct_absorption_at_1_per_μm_eV": 2.41, "onset_above_band_gap_eV": 0.11, "onset_of_direct_absorption_at_10_per_μm_eV": 2.52, "direct_absorption_at_589_nm_per_μm": 0, "efficiency_of_an_ideal_solar_cell_0.5_μm_thick_by_direct_absorption_percent": 13.7}, "ground_state": {"method": "r²SCAN+rVV10", "program": "dft", "energy_above_hull_meV_per_atom": 60, "magnetic_order": "none"}, "notes_on_the_results": {"notes": ["Every transition is moved up by 0.95 eV, which makes the least direct gap 2.36 eV, as in HSE06. The band gap in HSE06 is 2.30 eV, and without phonons nothing is absorbed between the two.", "The transition across r²SCAN+rVV10's least direct gap, at a point near k = (0.2, 0.06, −0.13), is weak: its Kane energy 2|p|²/m is 0.01 eV, as a mean over polarisations. The first transition at that point whose mean Kane energy is 1 eV or more lies 2.63 eV higher.", "Some polarisation reaches 1 per μm at 2.36 eV, and at 2.51 eV all of them do, a spread of 0.15 eV. The first polarisation lies along a and the last at 26° from c, 81° apart.", "Up to 9 eV, the mean ε₂, smoothed by 0.1 eV, has peaks of 4.1 at 2.7 eV, 5.5 at 4.7 eV, 3.6 at 5.7 eV and 6.1 at 7.8 eV.", "The mean index rises by 0.6998 from 656 to 486 nm, for an Abbe number of 2.3, which doesn't count, since the crystal absorbs at or near those wavelengths.", "Sunlight (AM1.5G) offers 8.9 mA/cm² above the band gap of 2.30 eV, of which a film 500 nm thick on a mirror, with no reflection at its front, absorbs 7.5 by direct transitions. With only the radiative loss of a perfect absorber with that gap, a film's efficiency would be 13.7%.", "Spin–orbit coupling, which is left out, narrows the band gap by 0.08 eV, and may move the onsets by as much.", "The remaining notes are on the crystal's structure and ground state.", "Its Ce comes out tetravalent, with no moment, which is doubtful in a compound without N, O, F or Cl: in our tests Ce was trivalent in all 30 such compounds that had a gap and a measured structure, though most of their formulas ask for that. So the real crystal, if it exists, may have moments on Ce, and then a narrower gap or none, whatever the method's usual error."]}, "run_times": {"this_property": ["HSE06 single point with band energies (11 atoms, 48 k-points, bands at 7 k-points): 3.5 min on 16 vCPUs (Intel Xeon).", "r²SCAN+rVV10 single point with independent-particle optics (11 atoms, 48 k-points, 133 bands, k·p interpolation between the k-points): 62 s on 4 vCPUs (AMD EPYC).", "r²SCAN+rVV10 single point with independent-particle optics (11 atoms, 48 k-points, 1 k-point for the optics, 43 empty bands): 34 s on 4 vCPUs (AMD EPYC).", "Together these used 63 vCPU-minutes."]}}